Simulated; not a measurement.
{"formula": "GeSi3", "space_group": "P-4m2", "property": "a dopant's or impurity's charge states, levels and formation energy", "of": {"defect": "Zr on Si's site", "site": ["Si", "2g", 0, 0.5, 0.2549]}, "series": ["Guests on Si's site in GeSi3 (P-4m2)", "Zr on Si's site in different crystals"], "results": {"r²SCAN": {"method": {"name": "r²SCAN supercell at one k-point, searched from several starting structures in PBEsol, corrected for its size, and set against HSE06's band edges, with the energies of the states that are stable or nearly so from a larger supercell of 96 atoms at four k-points", "program": "VASP 6.6.1 for the supercells and the alignment of the band edges, and our DFT code for the host's permittivities, gap in HSE06 and competing phases, with our own scripts for the search, the relaxations and the size correction", "known_error": "As it's run here, against 33 measured levels of 4d and 5d metals on a site (21 in Si or Ge), this method was 0.18 eV off on average, or 14% of the gap (35% at worst), and mostly too high, where guessing mid-gap is 26% off. Any that it didn't find in the gap (5) count as at its edge. That passed our mark. For impurities of all sorts it missed our pass mark in Ge, since it lacked over a fifth of the levels and it often mistook the change from one guest to another: 29 levels were 24% of the gap off on average, and mostly too high. The tests of the method as it's run here weren't blind: the calculation, and our rules for which values count, were refined after results on those cases had been seen, though nothing was fitted to them. Formation energies were checked only for 8 interstitial 3d metals in Si, and were 0.43 eV (16%) from measured ones on average, and mostly too low.", "formation_energies": "They are VASP's, all shifted by under 0.01 eV, which is our DFT code's difference from it on single points at a charge of 0, each with its own elements. That is because VASP's PAW files here are lighter."}, "values": {"host_band_gap_in_HSE06_eV": 0.92, "stable_charges": [0], "transition_levels": [], "formation_energy_with_fermi_level_at_valence_band_top_eV": {"+1": 3.94, "0": 3.88, "-1": 5.05, "-2": 6.47}, "formation_energy_with_fermi_level_in_mid_gap_eV": 3.88, "growth_for_these_energies": {"favours_the_defect": "most", "chemical_potentials_from_elements_at_0_K_eV": {"Zr": -1.99, "Si": 0.0}, "in_equilibrium_with": ["the phases into which the crystal would decompose, in its place", "elemental Si", "solid ZrSi₂ from the Materials Project"]}}, "bader_charges": {"method": "Bader's partition of r²SCAN's density in our DFT code, on VASP's structures and spins, in units of e. They are usually much smaller than formal charges.", "doubt": "For this defect, or for many in silicon, our DFT code warned of the partition, or left some electrons in basins without a nucleus. So all these charges may be far off.", "by_the_cell's_charge": {"0": {"guest": 1.43, "atom_that_it_replaces": 0.17, "nearest_neighbours": [{"element": "Ge", "count": 2, "mean_charge": -0.47, "in_the_perfect_crystal": -0.37}, {"element": "Si", "count": 2, "mean_charge": -0.32, "in_the_perfect_crystal": 0.05}]}}}, "second_code": {"method": "Our DFT code repeated the stable states in r²SCAN as single points on VASP's structures and spins, with its own PAW files and its own energies of the elements. It then searched each for a lower electronic state, with the spin free and the atoms held. The structures, the band edges, any change in a larger supercell and any hydrogen-like estimate are taken from the first calculation, so those aren't checked.", "formation_energy_from_the_elements_in_mid_gap": {"VASP_eV": 1.89, "dft_eV": 1.89, "difference_as_percent": -0.1}, "search_by_charge": {"0": "It found no state more than 0.05 eV lower."}}}, "HSE06": {"method": {"name": "HSE06 supercell at one k-point, with the atoms relaxed from where r²SCAN left them after a search in PBEsol, and corrected for its size, with r²SCAN's changes of energy in a larger supercell of 96 atoms at four k-points", "program": "Our DFT code, after the semilocal runs in VASP 6.6.1, with our own scripts for the search, the relaxations and the size correction", "known_error": "As it's run here, against 33 measured levels of 4d and 5d metals on a site (21 in Si or Ge), this method was 0.12 eV off on average, or 10% of the gap (32% at worst), and mostly too high, where guessing mid-gap is 26% off. Any that it didn't find in the gap (6) count as at its edge. That passed our mark. For impurities of all sorts it missed our pass mark in Ge, since it lacked over a fifth of the levels and it often mistook the change from one guest to another: 30 levels were 24% of the gap off on average, and mostly too high. The tests of the method as it's run here weren't blind: the calculation, and our rules for which values count, were refined after results on those cases had been seen, though nothing was fitted to them."}, "values": {"host_band_gap_eV": 0.91, "stable_charges": [0], "transition_levels": []}}, "DD-RSH-CAM": {"method": {"name": "DD-RSH-CAM supercell at one k-point, with the atoms relaxed from where r²SCAN left them after a search in PBEsol, and corrected for its size, with r²SCAN's changes of energy in a larger supercell of 96 atoms at four k-points", "program": "Our DFT code, after the semilocal runs in VASP 6.6.1, with our own scripts for the search, the relaxations and the size correction", "known_error": "As it's run here, against 31 measured levels of 4d and 5d metals on a site (21 in Si or Ge), this method was 0.17 eV off on average, or 13% of the gap (32% at worst), and mostly too high, where guessing mid-gap is 25% off. Any that it didn't find in the gap (6) count as at its edge. That passed our mark. It gave no value for 2 more. For impurities of all sorts it missed our pass mark in Ge, since it lacked over a fifth of the levels and it often mistook the change from one guest to another: 30 levels were 23% of the gap off on average, and mostly too high. The tests of the method as it's run here weren't blind: the calculation, and our rules for which values count, were refined after results on those cases had been seen, though nothing was fitted to them."}, "values": {"host_band_gap_eV": 0.86, "stable_charges": [0], "transition_levels": []}}}, "agreement": "The functionals r²SCAN, HSE06 and DD-RSH-CAM agree that this defect stays neutral, with no donor or acceptor level. These results aren't independent: the hybrids start from r²SCAN's structures and spins, or from each other's, and try no other charge, and r²SCAN takes HSE06's band edges.", "formation_energy_from_the_elements_in_mid_gap": {"about": "The guest comes from its element at 0 K, and any atom that it replaces returns to its own, so no compound limits their chemical potentials. The Fermi level is in the middle of HSE06's gap, and each method has its own lowest charge there. The elements have r²SCAN's structures and magnetic orders in each method, but for weak moments and moves worth under 0.05 eV, and any change that r²SCAN found in a larger supercell is added in each. Unless it's noted otherwise, the r²SCAN and rev-vdW-DF2 values are VASP's, shifted by our DFT code's difference from it on single points in r²SCAN. The HSE06 value comes from the same code and supercells as its levels, with no dispersion forces. The rev-vdW-DF2 value comes from single points in VASP on r²SCAN's structures and spins, at each charge within 0.5 eV of the lowest in r²SCAN. HSE06's and rev-vdW-DF2's formation energies haven't been checked against measurements. HSE06's value rests on elemental Zr, and a hybrid is poorly suited to a metal with partly filled d bands.", "r²SCAN": {"program": "VASP, shifted towards our DFT code", "charge": 0, "energy_eV": 1.89}, "HSE06": {"program": "our DFT code", "charge": 0, "energy_eV": 2.01, "by_charge_with_fermi_level_at_valence_band_top_eV": {"0": 2.01}}, "rev-vdW-DF2": {"program": "VASP, shifted towards our DFT code", "charge": 0, "energy_eV": 1.83}, "agreement": {"on_the_sign": "they agree", "spread_eV": 0.18, "spread_as_percent_of_the_mean_size": 9}}, "explaining_quantities": {"about": "These are for the first supercell, and the charges that came out stable, except those whose energy is only an estimate. Each functional relaxes from the last one's structure, and stops once it's predicted to gain under 8 meV more (16 in r²SCAN, after its first step), so distances may be a few hundredths of an Å off its own minimum, or still the last one's. One k-point can split bonds that should be equal, by as much as 6% for a soft centre in a narrow gap, and so a splitting of that size doesn't show a real distortion. A guest's move off its site may be false too. Orbitals are Kohn–Sham ones at the supercell's one k-point, which misses the band edges, and count from that functional's own valence-band top with no correction for the cell's charge, so they aren't transition levels. The nearest atoms needn't all be bonded.", "host_band_edges_on_r²SCAN's_structure_with_the_mean_potentials_aligned": {"r²SCAN": {"valence_band_top_eV": 0.0, "conduction_band_bottom_eV": 0.57}, "HSE06": {"valence_band_top_eV": -0.23, "conduction_band_bottom_eV": 0.69}}, "host_static_permittivity_in_r²SCAN_principal_values": [12.4, 12.4, 12.4], "r²SCAN": {"moments_and_shares": "within VASP's atomic spheres", "nearest_atoms_of_the_replaced_atom_Å": {"Si": [2.36, 2.36], "Ge": [2.39, 2.39]}, "by_charge": {"0": {"nearest_atoms_Å": {"Si": [2.54, 2.56, 3.1, 3.11], "Ge": [2.55, 2.89]}, "guest_off_its_site_Å": 0.93, "largest_move_of_a_host_atom_Å": 0.43, "the_cell's_moment_μB": 0, "highest_filled_orbital": {"eV": -0.13, "percent_on_the_guest": 17}, "lowest_empty_orbital": {"eV": 0.98, "percent_on_the_guest": 24}}}}, "HSE06": {"moments_and_shares": "Hirshfeld's and Voronoi's, in our DFT code", "nearest_atoms_of_the_replaced_atom_Å": {"Si": [2.36, 2.36], "Ge": [2.39, 2.39]}, "by_charge": {"0": {"nearest_atoms_Å": {"Si": [2.54, 2.56, 3.11, 3.13], "Ge": [2.56, 2.85]}, "guest_off_its_site_Å": 0.91, "largest_move_of_a_host_atom_Å": 0.45, "the_cell's_moment_μB": 0, "highest_filled_orbital": {"eV": -0.18, "percent_on_the_guest": 10}, "lowest_empty_orbital": {"eV": 1.34, "percent_on_the_guest": 10}}}}, "DD-RSH-CAM": {"moments_and_shares": "Hirshfeld's and Voronoi's, in our DFT code", "nearest_atoms_of_the_replaced_atom_Å": {"Si": [2.36, 2.36], "Ge": [2.39, 2.39]}, "by_charge": {"0": {"nearest_atoms_Å": {"Si": [2.54, 2.55, 3.09, 3.1], "Ge": [2.58, 2.85]}, "guest_off_its_site_Å": 0.94, "largest_move_of_a_host_atom_Å": 0.48, "the_cell's_moment_μB": 0, "highest_filled_orbital": {"eV": -0.17, "percent_on_the_guest": 11}, "lowest_empty_orbital": {"eV": 1.27, "percent_on_the_guest": 10}}}}}, "structure": {"host": {"relaxed_in": "r²SCAN", "relaxed_by": "our DFT code", "cell": {"a": 3.886, "c": 5.493}, "sites": [["Ge", "1a", 0, 0, 0], ["Si", "1c", 0.5, 0.5, 0.5], ["Si", "2g", 0, 0.5, 0.2549]], "starting_structure": "an ordered model of a disordered alloy, made by putting other elements into a structure from the Materials Project or the Crystallography Open Database and relaxing it with the learned potential PET-OMat"}, "defect_in_r²SCAN": {"supercell_vectors_Å": [[-3.886, -7.771, -5.493], [3.886, -7.771, 5.493], [-7.771, 3.886, 5.493]], "the_16_nearest_atoms_from_the_guest_by_charge_Å": {"0": [["Si", -2.19, -0.94, 0.88], ["Ge", 0.05, 1.25, -2.22], ["Si", 2.23, -0.85, 0.93], ["Ge", -0.01, -2.34, -1.69], ["Si", 0.05, 3.07, -0.47], ["Si", -1.97, 1.11, 2.14], ["Si", 2.04, 1.18, 2.17], ["Ge", 0.03, 1.16, 3.51], ["Si", -1.94, 3.07, 0.82], ["Si", 1.99, 3.15, 0.89], ["Si", 2.0, -2.77, 2.24], ["Si", -1.99, -2.81, 2.23], ["Si", 4.01, -0.77, -0.55], ["Si", -4.02, -0.77, -0.52], ["Si", -1.98, 1.21, -3.41], ["Si", 2.05, 1.23, -3.44]]}}}, "notes": {"on all the methods": ["Charges from +2 to −4 were calculated, in a supercell of 48 atoms whose images lie 10.3 Å apart. There, at one mean-value k-point, away from Γ, VASP relaxed 134 defect structures with PBEsol, and then, with r²SCAN, the best at each charge that the defect held. A relaxation stops, often at its first step in the second functional, once it is predicted to gain under 4 meV more in the first or 8 meV in the second (16 after its first step), and that gain is counted. One that runs out of steps may have up to 50 meV left. The size correction (after Kumagai and Oba) uses a static permittivity of 12.4. Of the structures in PBEsol, 48 began from random distortions on the reported site, at charges of +2, +1, 0 and −1, and six of these came to no usable end. Where PBEsol left other forms near the best there, the lowest few were relaxed in r²SCAN too. Next, ten in PBEsol began from the best structure of a nearby charge. Of the forms from PBEsol, the best with the guest on its site was also relaxed in r²SCAN, however high it lay, at +1, 0, −3 and −4. That stage lowered the first supercell's own state by 0.19 eV at −1. Since the first supercell's size can decide between close structures, three more of them, at a charge of 0, were relaxed in r²SCAN in a larger one too. No clearly lower state came of that. Each of two sites of Si had its own search through the charges. The numbers here are for the site Si2, on which the defect costs least in r²SCAN, to within 0.1 eV, in mid-gap.", "The levels on the other site are only for information, and are from r²SCAN's energies in the first supercell, counted from HSE06's valence-band top. On Si1 it costs 0.08 eV more in mid-gap, and has no level in the gap.", "An electron that might trap itself beside it wasn't sought.", "Only the nearest neighbours are listed, so longer bonds may be left out.", "An element's sites are numbered in the order in which the structure lists them.", "Every value leaves out spin–orbit coupling, which in r²SCAN narrows the host's gap by 0.04 eV (7%).", "The host was relaxed with its symmetry kept. On a coarser k-mesh that both codes took, VASP's gap with the supercell's PAW files differs from our DFT code's in HSE06 by +0.010 eV (+1.1%), and in DD-RSH-CAM by +0.031 eV (+3.5%).", "DD-RSH-CAM's share of exact exchange comes from the electronic permittivity in r²SCAN, and wasn't made self-consistent. Fitted to the screening in the random-phase approximation on r²SCAN's bands, its inverse range is 1.23 Å⁻¹.", "The search can still miss a lower structure. In 91 settled defects of a random sample, twelve further random starting structures at each charge that they held lowered the least energy at some Fermi level by over 0.1 eV in 11, in r²SCAN's first supercell. The median of those falls was 0.4 eV (17% of the gap), and the largest 1.9 eV. Counting unstable charges too, 27 of 424 states fell by over 0.1 eV. This record's values include no such further random structures.", "At a charge of −1, the search's last stage replaced its earlier state, for a gain of under 0.5 eV. That earlier state could still be the lower in a larger supercell or a hybrid.", "To scale any error here, 0.1 eV is 11% of this crystal's gap in HSE06. The tests and other runs of ours that the methods' notes cite mostly used earlier builds of the programs."], "on r²SCAN": ["Aligned by the mean electrostatic potential, HSE06's valence-band top lies 0.23 eV below r²SCAN's, and its conduction-band bottom 0.12 eV above r²SCAN's, whose gap is 0.57 eV with the supercell's settings. Unless it is said below, a deep level stays put while those edges move, so its depth changes by that edge's shift.", "With r²SCAN, VASP also relaxed the states that are stable or nearly so in a larger supercell, of 96 atoms whose images lie 13.5 Å apart, and corrected them likewise. That changed their energies by +0.35 eV at +2, +0.06 eV at +1, +0.01 eV at 0 and −0.03 eV at −2. In that cell they and the perfect crystal were last relaxed with four k-points in place of one, which by itself changed their energies by up to 0.10 eV. But at −2 the run with four can't be used, as it didn't finish, moved the far atoms too or brought one of the defect's levels into a band. So the energy there is less sure, and takes that change from the nearest charge that has its own. One more state was run in that cell, but at a charge of −1, a carrier that was held in the first cell didn't stay localised there by our test, which can be too strict, so its energy is less sure. The results include those changes, while the structures are the first cell's. Any other charge takes the change of the nearest one that was repeated. Counting from the valence-band top, the first cell alone gave (+2/0) at 0.10 eV.", "The defect is neutral at every Fermi level, with no level in the gap. No positive state was found to be stable in the gap (though the crossing (+1/0) lies only 0.06 eV inside the valence band). No negative state was found to be stable in the gap (though the crossing (0/−1) lies only 0.25 eV inside the conduction band).", "At a charge of 0, it has 2 Si at 2.55 Å and 2 Ge at 2.55 to 2.89 Å, where Si had 2 Si at 2.36 Å and 2 Ge at 2.39 Å, and lies 0.9 Å off the site.", "At a charge of +2 it or the atoms near it can rearrange, but the best such structure that was found misses being stable by 0.13 eV where it comes nearest: it has 6 Si at 2.59 to 3.16 Å and 1 Ge at 2.62 Å, where Si had 2 Si at 2.36 Å and 2 Ge at 2.39 Å (of which 1 Ge is now 3.72 Å away), and lies 1.7 Å off the site.", "These energies put the crystal 8 meV per atom above its competing phases of other formulas, which is within the functional's error, so it is taken as level with them, which narrows the chemical potentials' range or fixes them.", "Where Zr has a partly filled d or f shell, its levels are less sure, since r²SCAN misplaces such a shell.", "These numbers aren't settled, and are only for information. With the Fermi level at the valence-band top, the formation energy came out at 4.01 eV at a charge of +2.", "With the Fermi level at the valence-band top, the formation energy is 8.33 eV at a charge of −3 and 10.19 eV at −4. By these runs those charges are never stable, and in a larger cell the defect may not keep them.", "The chemical potentials rest on energies at 0 K in r²SCAN, by our DFT code, of the elements, the host and any competing phases, each relaxed within its symmetry and searched for lower magnetic states in small cells. Those phases were picked from lists of known and predicted crystals by earlier calculations and learned potentials' estimates, so one may have been missed. Unmeasured cells that seem to be only the host with a little of the guest weren't counted."], "on HSE06": ["Our DFT code then relaxed the perfect cell and seven of the defect's structures in HSE06, on the same lattice. The perfect cell's atoms hardly moved. The valence-band top and the gap of 0.91 eV are HSE06's by our DFT code for the crystal's own cell, whose atoms were relaxed likewise, but on a k-mesh and with its symmetry kept. That narrowed the gap by 0.01 eV.", "At each structure's end our DFT code searched for a lower electronic state, with the net spin free. The atoms were held in that search, so it can miss a state that is lower only once they have moved. For the states that count it found none more than 0.03 eV lower.", "With r²SCAN, VASP also relaxed the states that are stable or nearly so in a larger supercell, of 96 atoms whose images lie 13.5 Å apart, and corrected them likewise. That changed their energies by +0.35 eV at +2, +0.06 eV at +1, +0.01 eV at 0 and −0.03 eV at −2. In that cell they and the perfect crystal were last relaxed with four k-points in place of one, which by itself changed their energies by up to 0.10 eV. But at −2 the run with four can't be used, as it didn't finish, moved the far atoms too or brought one of the defect's levels into a band. So the energy there is less sure, and takes that change from the nearest charge that has its own. One more state was run in that cell, but at a charge of −1, a carrier that was held in the first cell didn't stay localised there by our test, which can be too strict, so its energy is less sure. HSE06 wasn't run in that cell, and its energies at those charges are given the same changes. Any other charge takes the change of the nearest one that was repeated.", "The defect is neutral at every Fermi level, with no level found in the gap. No positive state was found to be stable in the gap (though the crossing (+1/0) lies only 0.10 eV inside the valence band). No negative state was found to be stable in the gap (though the crossing (0/−1) lies only 0.29 eV inside the conduction band).", "Counting from the valence-band top, the study from r²SCAN's energies, in HSE06's gap of 0.92 eV on r²SCAN's structure, has no level in the gap.", "At a charge of 0, it has 2 Si at 2.55 Å and 2 Ge at 2.56 to 2.85 Å, where Si had 2 Si at 2.36 Å and 2 Ge at 2.39 Å, and lies 0.9 Å off the site.", "At a charge of +2 it can rearrange, but the best such structure that was found misses being stable by 0.22 eV where it comes nearest: it has 5 Si at 2.57 to 2.80 Å and 1 Ge at 2.62 Å, where Si had 2 Si at 2.36 Å and 2 Ge at 2.39 Å (of which 1 Ge is now 3.77 Å away), and lies 1.6 Å off the site.", "The defect's own relaxation in HSE06 gained 0.01 eV at +2, 0.01 eV at +1, 0.01 eV at 0, 0.01 eV at −1, 0.01 eV at −2, 0.02 eV at −3 and 0.01 eV at −4.", "Where Zr has a partly filled d or f shell, its levels are less sure, since its starting structures and spins come from semilocal functionals, and a hybrid too can misplace such a shell."], "on DD-RSH-CAM": ["Our DFT code then relaxed the perfect cell and seven of the defect's structures in DD-RSH-CAM, on the same lattice. The perfect cell's atoms hardly moved. The valence-band top and the gap of 0.86 eV are DD-RSH-CAM's by our DFT code for the crystal's own cell, whose atoms were relaxed likewise, but on a k-mesh and with its symmetry kept. That narrowed the gap by 0.03 eV. DD-RSH-CAM's share of exact exchange falls from 100% at short range to 8% at long range, which is the inverse of the crystal's electronic permittivity, and is half way between at 0.4 Å.", "At each structure's end our DFT code searched for a lower electronic state, with the net spin free. The atoms were held in that search, so it can miss a state that is lower only once they have moved. For the states that count it found none more than 0.03 eV lower.", "With r²SCAN, VASP also relaxed the states that are stable or nearly so in a larger supercell, of 96 atoms whose images lie 13.5 Å apart, and corrected them likewise. That changed their energies by +0.35 eV at +2, +0.06 eV at +1, +0.01 eV at 0 and −0.03 eV at −2. In that cell they and the perfect crystal were last relaxed with four k-points in place of one, which by itself changed their energies by up to 0.10 eV. But at −2 the run with four can't be used, as it didn't finish, moved the far atoms too or brought one of the defect's levels into a band. So the energy there is less sure, and takes that change from the nearest charge that has its own. One more state was run in that cell, but at a charge of −1, a carrier that was held in the first cell didn't stay localised there by our test, which can be too strict, so its energy is less sure. DD-RSH-CAM wasn't run in that cell, and its energies at those charges are given the same changes. Any other charge takes the change of the nearest one that was repeated.", "The defect is neutral at every Fermi level, with no level found in the gap. No positive state was found to be stable in the gap (though the crossing (+1/0) lies only 0.06 eV inside the valence band). No negative state was found to be stable in the gap (though the crossing (0/−1) lies only 0.36 eV inside the conduction band).", "Counting from the valence-band top, the study from r²SCAN's energies, in HSE06's gap of 0.9 eV, has no level in the gap.", "At a charge of 0, it has 3 Si at 2.54 to 3.09 Å and 2 Ge at 2.58 to 2.85 Å, where Si had 2 Si at 2.36 Å and 2 Ge at 2.39 Å, and lies 0.9 Å off the site.", "At a charge of +2 it can rearrange, but the best such structure that was found misses being stable by 0.17 eV where it comes nearest: it has 5 Si at 2.57 to 2.79 Å and 1 Ge at 2.63 Å, where Si had 2 Si at 2.36 Å and 2 Ge at 2.39 Å (of which 1 Ge is now 3.73 Å away), and lies 1.7 Å off the site.", "The defect's own relaxation in DD-RSH-CAM gained 0.01 eV at +2, 0.01 eV at +1, 0.01 eV at 0, 0.01 eV at −1, 0.01 eV at −2, 0.02 eV at −3 and 0.02 eV at −4.", "Where Zr has a partly filled d or f shell, its levels are less sure, since its starting structures and spins come from semilocal functionals, and a hybrid too can misplace such a shell."]}, "run_times": ["HSE06 single point, with a search for lower states, in our DFT code (48 atoms): 65 s on 8 vCPUs (AMD EPYC).", "HSE06 relaxation, with a search for lower states, in our DFT code, 8 runs (48 atoms): 29 to 882 s each on 8 vCPUs (AMD EPYC, Intel Xeon).", "HSE06 band edges of the host in our DFT code (4 atoms): 4 s on 16 vCPUs (AMD EPYC).", "HSE06 relaxation of the host's own cell in our DFT code (4 atoms): 11 s on 8 vCPUs (Intel Xeon).", "HSE06 band edges of the host in our DFT code (4 atoms): 14 s on 8 vCPUs (Intel Xeon).", "DD-RSH-CAM single point, with a search for lower states, in our DFT code (48 atoms): 68 s on 8 vCPUs (AMD EPYC).", "DD-RSH-CAM relaxation, with a search for lower states, in our DFT code, 8 runs (48 atoms): 33 to 595 s each on 8 vCPUs (AMD EPYC, Intel Xeon).", "DD-RSH-CAM band edges of the host in our DFT code (4 atoms): 4 s on 16 vCPUs (AMD EPYC).", "DD-RSH-CAM relaxation of the host's own cell in our DFT code (4 atoms): 11 s on 8 vCPUs (AMD EPYC).", "DD-RSH-CAM band edges of the host in our DFT code (4 atoms): 12 s on 8 vCPUs (Intel Xeon).", "HSE06 single point of a reference in our DFT code, 2 runs (2 atoms): 7 to 18 s each on 8 vCPUs (AMD EPYC).", "r²SCAN single point, with a search for lower states, in our DFT code, 2 runs (48 atoms): 25 to 97 s each on 8 vCPUs (AMD EPYC, Intel Xeon).", "r²SCAN single point of a reference in our DFT code, 2 runs (2 atoms): 2 to 13 s each on 8 vCPUs (AMD EPYC, Intel Xeon)."]}